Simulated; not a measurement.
{"formula": "Ti3NiIr2In2Al", "space_group": "Amm2", "property": "relaxed structure and formation energy", "method": {"name": "r²SCAN", "program": "dft", "known_error": "On alloys and other crystals with few anions or none in our tests, it missed measured formation enthalpies by 0.05 eV per atom and volumes by 1.5% on average. Its competing phases and elements may have used any of our builds. Put on one zero, their energies agreed within 0.13 meV per atom in nine of ten, but about one magnetic run in fifty ended in another state."}, "notes": ["A learned potential took the relaxation's first steps, and DFT finished it. No distortion of lower symmetry was looked for, except any that an order of spins or orbitals brings, so the crystal may be unstable against one.", "The values with spin–orbit coupling rest on a further run, with no atom moved. All the others leave it out.", "The hull is built from a list of measured and predicted phases of these elements, in the same method. Most of those were relaxed by a learned potential and then loosely by DFT, which in a few left the potential's cell as it was.", "In our tests the cohesive energies of 22 transition metals missed by 0.4 eV per atom on average, and a compound carries its elements' errors in proportion.", "The states at the Fermi level are averaged over about 0.1 eV.", "A label such as Ti1 counts that element's sites, in the structure's order.", "Our list of phases has no other structure of this formula, so none was compared."], "structure": {"cell": {"a": 3.07, "b": 12.691, "c": 7.346}, "sites": [["Ti", "2a", 0, 0, 0], ["Ti", "4d", 0, 0.192, 0.3945], ["Ni", "2a", 0, 0, 0.5668], ["Ir", "4e", 0.5, 0.1623, 0.1055], ["In", "4e", 0.5, 0.1318, 0.7298], ["Al", "2b", 0.5, 0, 0.3234]], "relaxed_in": "r²SCAN", "before_relaxation": {"source": "a calculated one from the Open Quantum Materials Database", "space_group": "Amm2", "cell": {"a": 3.067, "b": 12.773, "c": 7.396}, "sites": [["Ti", "2a", 0, 0, 0], ["Ti", "4d", 0, 0.191, 0.3941], ["Ni", "2a", 0, 0, 0.5677], ["Ir", "4e", 0.5, 0.1617, 0.1063], ["In", "4e", 0.5, 0.1331, 0.731], ["Al", "2b", 0.5, 0, 0.322]]}}, "values": {"formation_energy_eV_per_atom": -0.665, "energy_above_hull_meV_per_atom": 31, "cohesive_energy_eV_per_atom": 5.26, "band_gap_eV": 0.0, "states_at_fermi_level_per_eV_per_atom": 0.2, "unenhanced_sommerfeld_coefficient_mJ_per_K2_per_mol_of_atoms": 0.46, "density_g_per_cm3": 9.79, "volume_Å3_per_atom": 15.9, "magnetic_order": "none", "formation_energy_with_spin_orbit_eV_per_atom": -0.664, "band_gap_with_spin_orbit_eV": 0.0, "states_at_fermi_level_with_spin_orbit_per_eV_per_atom": 0.21, "dimensions_of_bonding": 3, "is_polar": true, "nearest_neighbours_Å": {"Ni–Al": 2.36, "Ni–In": 2.57, "Ir–Al": 2.61, "Ti–Ir": 2.65}, "neighbours": {"Ti1": "4 Ir at 2.68 Å, 2 Al at 2.83 Å, 4 In at 3.02 Å, 2 Ti at 3.07 Å and 1 Ni at 3.18 Å", "Ti2": "4 Ir (2 at 2.65 and 2 at 2.86 Å), 1 Ni at 2.75 Å, 2 Al at 2.93 Å, 4 In (2 at 2.97 and 2 at 3.00 Å) and 2 Ti at 3.07 Å", "Ni": "2 Al at 2.36 Å, 4 In at 2.57 Å, 3 Ti (2 at 2.75 and 1 at 3.18 Å) and 2 Ni at 3.07 Å", "Ir": "1 Al at 2.61 Å, 6 Ti (2 at 2.65, 2 at 2.68 and 2 at 2.86 Å), 2 In at 2.77 and 2.79 Å and 2 Ir at 3.07 Å", "In": "2 Ni at 2.57 Å, 2 Ir at 2.77 and 2.79 Å, 6 Ti (2 at 2.97, 2 at 3.00 and 2 at 3.02 Å) and 2 In at 3.07 Å", "Al": "2 Ni at 2.36 Å (81° apart), 2 Ir at 2.61 Å and 6 Ti (2 at 2.83 and 4 at 2.93 Å)"}, "shortest_distances_of_other_pairs_Å": {"Al–Al": 3.07, "In–Al": 3.42}, "lowest_mixture_of_other_formulas": [{"formula": "Ti3Ir2In3", "space_group": "P-62m", "share_of_atoms": 0.547, "formation_energy_eV_per_atom": -0.617, "structure_is_by_analogy": true}, {"formula": "Ni2TiAl", "space_group": "Fm-3m", "share_of_atoms": 0.222, "formation_energy_eV_per_atom": -0.636, "structure_is_from": "the Materials Project"}, {"formula": "Ir2TiAl", "space_group": "I4/mmm", "share_of_atoms": 0.13, "formation_energy_eV_per_atom": -1.078, "structure_is_from": "OQMD"}, {"formula": "Ti13Ir8Al9", "space_group": "R3m", "share_of_atoms": 0.077, "formation_energy_eV_per_atom": -0.921, "structure_is_by_analogy": true}, {"formula": "Ti2In5", "space_group": "P4/mbm", "share_of_atoms": 0.024, "formation_energy_eV_per_atom": -0.251, "structure_is_from": "the Materials Project"}], "energy_above_that_mixture_meV_per_atom": 31}, "notes_on_the_results": {"notes": ["The formation energy is relative to ω-Ti (lower in r²SCAN than its usual form), ferromagnetic fcc Ni, fcc Ir, tetragonal In and fcc Al.", "No lower state came from starting with parallel spins."]}, "run_times": {"relaxation_and_ground_state": ["The learned potential PET-OMat, first guess at the structure, which DFT may not use (9 atoms): 10 s on 4 vCPUs (AMD EPYC).", "r²SCAN single point, 5 runs (9 atoms): from 15 s (210 k-points, light settings) to 32 s (624 k-points) on 4 vCPUs (AMD EPYC), summing to 2.0 min.", "r²SCAN relaxation (9 atoms, 240 k-points, 5 steps): 14 s on 16 vCPUs (AMD EPYC).", "r²SCAN single point with band energies (9 atoms, 294 k-points, bands at 254 k-points): 21 s on 16 vCPUs (AMD EPYC).", "r²SCAN single point with density of states (9 atoms, 150 k-points, 1,200-point k-mesh for the density of states): 14 s on 16 vCPUs (AMD EPYC).", "r²SCAN+SOC single point with density of states (9 atoms, 150 k-points, 1,200-point k-mesh for the density of states): 47 s on 16 vCPUs (AMD EPYC).", "Together these used 34 vCPU-minutes."]}}